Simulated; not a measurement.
{"formula": "Pd8PtSb2", "space_group": "Immm", "property": "relaxed structure and formation energy", "method": {"name": "r²SCAN", "program": "dft", "known_error": "On alloys and other crystals with few anions or none in our tests, it missed measured formation enthalpies by 0.05 eV per atom and volumes by 1.5% on average. Its competing phases and elements may have used any of our builds. Put on one zero, their energies agreed within 0.13 meV per atom in nine of ten, but about one magnetic run in fifty ended in another state."}, "notes": ["A learned potential took the relaxation's first steps, and DFT finished it. No distortion of lower symmetry was looked for, except any that an order of spins or orbitals brings, so the crystal may be unstable against one.", "The values with spin–orbit coupling rest on a further run, with no atom moved. All the others leave it out.", "The hull is built from a list of measured and predicted phases of these elements, in the same method. Most of those were relaxed by a learned potential and then loosely by DFT, which in a few left the potential's cell as it was.", "In our tests the cohesive energies of 22 transition metals missed by 0.4 eV per atom on average, and a compound carries its elements' errors in proportion.", "The states at the Fermi level are averaged over about 0.1 eV.", "A label such as Pd1 counts that element's sites, in the structure's order.", "The formation energy is relative to fcc Pd (ferromagnetic in r²SCAN, unlike the real metal; the moments lower that metal by about 10 meV per Pd atom), fcc Pt and rhombohedral Sb.", "Our list of phases has no other structure of this formula, so none was compared."], "values": {"formation_energy_eV_per_atom": -0.307, "energy_above_hull_meV_per_atom": 21, "cohesive_energy_eV_per_atom": 4.27, "band_gap_eV": 0.0, "states_at_fermi_level_per_eV_per_atom": 0.53, "unenhanced_sommerfeld_coefficient_mJ_per_K2_per_mol_of_atoms": 1.24, "density_g_per_cm3": 11.84, "volume_Å3_per_atom": 16.45, "magnetic_order": "none", "formation_energy_with_spin_orbit_eV_per_atom": -0.3, "band_gap_with_spin_orbit_eV": 0.0, "states_at_fermi_level_with_spin_orbit_per_eV_per_atom": 0.54, "dimensions_of_bonding": 3, "is_polar": false, "nearest_neighbours_Å": {"Pd–Sb": 2.68, "Pd–Pt": 2.74}, "neighbours": {"Pd1": "2 Sb at 2.68 Å, 7 Pd (2 at 2.79, 4 at 2.80 and 1 at 3.13 Å) and 2 Pt at 2.96 Å", "Pd2": "2 Pt at 2.75 Å, 8 Pd (2 at 2.79, 2 at 2.81 and 4 at 2.86 Å) and 2 Sb at 2.84 Å [cuboctahedron]", "Pd3": "3 Sb (2 at 2.70 and 1 at 2.72 Å), 1 Pt at 2.74 Å and 8 Pd (7 at 2.80 to 3.00 and 1 at 3.43 Å)", "Pt": "12 Pd (4 at 2.74, 4 at 2.75 and 4 at 2.96 Å) [cuboctahedron]", "Sb": "10 Pd at 2.68 to 2.84 Å"}, "shortest_distances_of_other_pairs_Å": {"Pt–Sb": 3.76}, "lowest_mixture_of_other_formulas": [{"formula": "Pd5Sb", "space_group": "C2/m", "share_of_atoms": 0.497, "formation_energy_eV_per_atom": -0.315, "structure_is_by_analogy": true}, {"formula": "Pd20Sb7", "space_group": "R-3", "share_of_atoms": 0.382, "formation_energy_eV_per_atom": -0.439, "structure_is_from": "the Materials Project"}, {"formula": "PdPt3", "space_group": "Cmmm", "share_of_atoms": 0.121, "formation_energy_eV_per_atom": -0.03, "structure_is_from": "Alexandria"}], "energy_above_that_mixture_meV_per_atom": 21}, "structure": {"cell": {"a": 4.129, "b": 7.39, "c": 11.862}, "sites": [["Pd", "4g", 0, 0.2879, 0], ["Pd", "4i", 0, 0, 0.1528], ["Pd", "8l", 0, 0.232, 0.3408], ["Pt", "2b", 0, 0.5, 0.5], ["Sb", "4j", 0.5, 0, 0.317]], "relaxed_in": "r²SCAN", "before_relaxation": {"source": "a calculated one from the Alexandria database", "space_group": "Immm", "cell": {"a": 4.164, "b": 7.419, "c": 12.024}, "sites": [["Pd", "4g", 0, 0.2885, 0], ["Pd", "4i", 0, 0, 0.1525], ["Pd", "8l", 0, 0.2316, 0.3409], ["Pt", "2b", 0, 0.5, 0.5], ["Sb", "4j", 0.5, 0, 0.3169]]}}, "notes_on_the_results": {"notes": ["The relaxed crystal is itself among the listed phases, one from Alexandria.", "No lower state came from starting with parallel or opposed spins."]}, "run_times": {"relaxation_and_ground_state": ["The learned potential PET-MAD, first guess at the structure, which DFT may not use (11 atoms): 13 s on 4 vCPUs (AMD EPYC).", "r²SCAN single point, 8 runs (11 atoms): from 13 s (192 k-points, light settings) to 36 s (540 k-points) on 4 vCPUs (AMD EPYC), summing to 2.8 min.", "r²SCAN single point, 4 runs (22 atoms, spin-polarised, light settings): from 19 s (96 k-points) to 38 s (144 k-points) on 16 vCPUs (AMD EPYC), summing to 2.0 min.", "r²SCAN relaxation, 2 runs (11 atoms): 11 s (288 k-points, 6 steps) and 18 s (540 k-points, 5 steps) on 16 vCPUs (AMD EPYC).", "r²SCAN single point with band energies (11 atoms, 288 k-points, bands at 192 k-points): 17 s on 16 vCPUs (AMD EPYC).", "r²SCAN single point with density of states (11 atoms, 128 k-points, 1,024-point k-mesh for the density of states): 12 s on 16 vCPUs (AMD EPYC).", "r²SCAN+SOC single point with density of states (11 atoms, 128 k-points, 1,024-point k-mesh for the density of states): 40 s on 16 vCPUs (AMD EPYC).", "Together these used 70 vCPU-minutes."]}}